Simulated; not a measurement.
{"fragment": "RhCl2", "formula": "RhCl2", "covered_by": "CO*, 6 in the cell, or 5.6 a nm²", "face": "Rh(211)", "about": "Part of a network of reactions for the thermal atomic layer deposition of Rh on itself. The slab was cut from the crystal at rev-vdW-DF2's lattice (a = 3.811 Å), and is 8.4 Å thick, with its lowest 50% of atoms held. It has (111) terraces three atoms wide, between (100) steps. In rev-vdW-DF2's tests of this slab with Cl, CO and an adatom, a finer k-mesh than the energies' moved an energy of adsorption by up to 0.02 eV (1.3%), a wider cell (where the site was the same) by 0.006 eV (0.4%), and more held layers by 0.03 eV (1.7%), where the percentages are of those energies' mean size. The clean slab has no moment in rev-vdW-DF2, but r²SCAN+rVV10 has a magnetic state that is 2 meV an atom lower, which isn't used.", "method": "Plane-wave PAW DFT in our DFT code. rev-vdW-DF2 made the structures and vibrations, from starts that learned potentials proposed, and r²SCAN+rVV10, optB88-vdW and RPBE are single points on those structures. optB88-vdW is close kin to rev-vdW-DF2, so their agreement shows little. RPBE has no dispersion, so it binds large fragments too weakly, to the slab and to each other. A star marks what is adsorbed. Energies are electronic, with no zero-point energy unless they say so. PET-MAD ran with D3 dispersion. The slab is Rh72, with its lowest 36 atoms held, in a cell of 1.07 nm² by 25 Å, with a dipole correction. Its k-mesh is 2×2 shifted for structures and 3×3 for energies, which are extrapolated from a Gaussian smearing of 0.2 eV. Each energy had a search for lower electronic states. rev-vdW-DF2's also tested for a magnet, and the other methods have spin only where it found one. In a bond or a structure the slab's atoms are marked (s) and the layer's (l), and z is from the slab's highest atom under the layer alone. Atoms count as bonded within 1.22 times the sum of their covalent radii plus 0.1 Å, and hollows of different stacking aren't told apart. Wavenumbers are with the slab held still, so by the reduced mass the stretch of a bond to one of its atoms is too low, by up to about half where that atom is much the lighter. The layer is held still too, so the stretch of a heavy atom's bond to one of its light atoms can be several times too low. The layer's copies are spectators, and whatever the equation names is added to them. Every structure has that same count, which stay whole on the slab but are arranged anew, and its energy is taken against the layer alone, as its own search arranged it, which needn't be the lowest way. What is added can squeeze the spectators into the rest of a small cell, which can cost more than on a wide face at this coverage. Only a metal atom that is added, bare or in a complex, may bond to spectators, and not if one of its ligands is their like. Any other bond to one counts as another species, and so as another step. Whether such a layer would form, or last at a process's temperature, isn't tested here.", "the_layer_alone_in_rev-vdW-DF2": {"copies_by_their_bonds": {"C to 2 Rh": 6}}, "known_errors": ["Against 9 binding energies of H, O and small molecules on Ru, Rh and Ir, derived from measurements, the mean absolute error was 0.33 eV (29% of the mean size) in rev-vdW-DF2, 0.49 (43%) in r²SCAN+rVV10, 0.33 (29%) in optB88-vdW and 0.29 (25%) in RPBE. In rev-vdW-DF2, all of them were too strong. RPBE's error is mostly that of NH₃ and two alkanes, which it binds too weakly or not at all. In rev-vdW-DF2, 7 differences between them of over 0.2 eV (0.61 on average) were 25% off, and 100% had the right sign. So rev-vdW-DF2 missed our pass mark (0.2 eV and 25%, with differences under 50% off and 85% right in sign). Trends between faces are barely tested. No measured case had a halogen, a precursor or a large ligand, or was on Mo or a compound.", "In all 26 whole reactions that were checked against tabulated enthalpies (of metal halides, carbonyls and RuO₄), all four methods put the way from the gaseous precursor to the film too far uphill, by a mean 1.6 to 1.9 eV a molecule (47% to 57% of the mean size). Their spread doesn't show this error, and how it's shared among the steps is unknown.", "That check is of clean faces. Among spectators only two values were checked, water's binding among O on Ru and CO's barrier to burning among O on Rh (with 0.44 of a layer, against the measured 0.5), and the mean absolute error was 0.18 eV (20% of the mean size) in rev-vdW-DF2, 0.33 (37%) in r²SCAN+rVV10, 0.18 (21%) in optB88-vdW and 0.27 (30%) in RPBE. These are too few for a pass.", "A lower arrangement may exist. A fragment that is no step's reactant has seldom had such a start.", "Of 161 random states and tops on covered faces, a search twice as long from another seed found one lower by over 0.1 eV for 29 (18%), by 1.12 eV at most, and only a higher one for 25. It found one for 1 of the 2 that had none.", "In 14 random cases with no spin in the narrower cells, VASP's r²SCAN+rVV10 gave the saddles' heights over their two ends within 0.008 eV of this program's on average (1.0% of their mean size), and 0.04 eV at worst."], "search": "The learned potential PET-MAD relaxed 68 starts, and then 32 changes to the lowest. Some were set aside, as it broke up (3 starts). Another learned potential relaxed the lowest again. DFT relaxed 5 of the proposed structures.", "reaction": "Rh(solid) + 2 HCl(g) → RhCl2* + H2(g)", "its_energy_eV": {"covered": {"rev-vdW-DF2": -1.94, "r²SCAN+rVV10": -2.25, "optB88-vdW": -2.04, "RPBE": -0.54, "range": "1.71 eV, 101% of their mean size (0.31 eV without RPBE)", "signs": "agree"}, "clean": {"rev-vdW-DF2": -2.42, "r²SCAN+rVV10": -2.8, "optB88-vdW": -2.48, "RPBE": -1.46}}, "rise_from_the_clean_face_eV": {"rev-vdW-DF2": 0.48, "r²SCAN+rVV10": 0.55, "optB88-vdW": 0.44, "RPBE": 0.91, "range": "0.47 eV, 79% of their mean size (0.11 eV without RPBE)", "signs": "agree"}, "in_rev-vdW-DF2": {"bonded": "Rh to 5 Rh; Cl to 1 Rh (×2)", "bonded_on_the_clean_face": "Rh to 5 Rh; Cl to 1 Rh; Cl to 2 Rh", "bonds_to_the_slab_Å": {"Rh1–Rh(s)": [2.61, 2.61, 2.63, 2.71, 2.71], "Cl2–Rh(s)": [2.4], "Cl3–Rh(s)": [2.4]}, "own_bonds_Å": {"Rh1–Cl2": 2.42, "Rh1–Cl3": 2.42}, "bader_charge_e": -0.42, "bader_charges_e": {"Rh1": 0.29, "Cl2": -0.35, "Cl3": -0.35}, "work_function_eV": {"the_layer_alone": 6.62, "with_it": 6.58}, "wavenumbers_cm-1": "74 87 111 119 172 194 197 215 216", "to_the_nearest_spectators_Å": ["Rh1–C(l) 3.45", "Rh1–C(l) 3.57", "Rh1–C(l) 3.57"], "structure_Å": "Rh1 0.00 0.00 0.65; Cl2 2.30 -0.24 1.36; Cl3 -0.70 2.20 1.36; Rh(s) -1.08 0.82 -1.58; Rh(s) 1.02 -0.89 -1.58; Rh(s) 1.35 1.66 -0.88; Rh(s) -0.39 -2.61 0.03; Rh(s) -2.48 -0.90 0.03; Rh(s) 3.43 -0.06 -0.75; Rh(s) -0.75 3.34 -0.75; C(l) -2.16 -2.65 1.11; C(l) 0.70 -3.38 1.55; C(l) -3.46 0.01 1.55"}, "run_times": ["a search for a fragment's layers with the learned potential PET-MAD (116 atoms): 4,606 s on 16 vCPUs (AMD EPYC).", "anneals by molecular dynamics, and relaxations with a learned potential, and not DFT (84 atoms): 106 s on one shared H100.", "relaxations with a learned potential, and not DFT, 2 runs (84 to 87 atoms): 2 s each on one shared H100.", "rev-vdW-DF2 relaxation of a slab in our DFT code, 9 runs (84 to 87 atoms): 158 to 517 s each on 16 vCPUs (AMD EPYC, Intel Xeon).", "rev-vdW-DF2 single point on a slab in our DFT code, with a search for lower electronic states, 3 runs (84 to 87 atoms): 34 to 342 s each on 16 vCPUs (AMD EPYC).", "a search for a fragment's poses with the learned potential PET-MAD (75 atoms): 397 s on 16 vCPUs (Intel Xeon).", "a search for a fragment's poses among spectators with the learned potential PET-MAD (87 atoms): 413 s on 16 vCPUs (AMD EPYC).", "r²SCAN+rVV10 single point on a slab in our DFT code, with a search for lower electronic states, 2 runs (84 to 87 atoms): 304 to 560 s each on 16 vCPUs (AMD EPYC, Intel Xeon).", "optB88-vdW single point on a slab in our DFT code, with a search for lower electronic states, 2 runs (84 to 87 atoms): 54 to 94 s each on 16 vCPUs (AMD EPYC).", "RPBE single point on a slab in our DFT code, with a search for lower electronic states, 2 runs (84 to 87 atoms): 53 to 67 s each on 16 vCPUs (AMD EPYC).", "rev-vdW-DF2 force constants of an adsorbate by finite differences in our DFT code (87 atoms): 365 s on 16 vCPUs (AMD EPYC)."]}